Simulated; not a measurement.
{"formula": "Sn3TeSe8", "space_group": "R-3m", "property": "point defect", "of": {"defect": "N on Se's site", "site": ["Se", "18h", 0.1618, 0.8382, 0.0815]}, "method": {"name": "r²SCAN+rVV10 supercell at one k-point, searched from several starting structures in PBEsol, corrected for its size, and set against HSE06's band edges", "program": "VASP 6.6.1, with our DFT code for the band edges and the permittivity, and pydefect 0.10.1 for the correction", "known_error": "Twenty-four acceptors' levels were 0.26 eV from measured ones on average, and mostly too deep; formation energies were 0.5 eV off for Schottky and Frenkel pairs, nearly all in halides, and a like calculation of neutral oxygen vacancies was 0.8 eV off; those tests had no host whose gap r²SCAN closes."}, "notes": ["N₂ is taken as no richer than at 1000 K and 1 bar, and all else is at 0 K.", "Only the nearest neighbours are listed, so longer bonds may be left out."], "caution": "Some of these results are doubtful; see the notes after them.", "values": {"host_band_gap_eV": 0.3, "stable_charges": [0, -1], "further_charges_may_be_stable": true, "transition_levels": [{"charges": "0/-1", "above_valence_band_eV": null, "below_conduction_band_eV": null}], "formation_energy_with_fermi_level_at_valence_band_top_eV": {"+3": 3.79, "0": null, "-1": 3.65}, "formation_energy_with_fermi_level_in_mid_gap_eV": 3.49, "growth_for_these_energies": {"favours_the_defect": "most", "chemical_potentials_from_elements_at_0_K_eV": {"N": -1.03, "Se": -0.02}, "in_equilibrium_with": ["the phases into which the crystal would decompose, in its place", "N₂ gas at 1000 K and 1 bar", "elemental Te", "solid TeSe₂ from the Materials Project"]}}, "structure": {"cell": {"a": 7.705, "c": 18.905}, "sites": [["Sn", "9d", 0.5, 0, 0.5], ["Te", "3b", 0, 0, 0.5], ["Se", "6c", 0, 0, 0.2492], ["Se", "18h", 0.1618, 0.8382, 0.0815]], "relaxed_in": "r²SCAN+rVV10", "starting_structure": "a calculated one from the Alexandria database"}, "ground_state": {"method": "r²SCAN+rVV10", "program": "our DFT code", "energy_above_hull_meV_per_atom": 14, "magnetic_order": "none"}, "notes_on_the_results": {"notes": ["Charges from +3 to −1 were calculated, in a supercell of 48 atoms whose images lie 10.9 Å apart. There, at one mean-value k-point, away from Γ, VASP relaxed 19 defect structures with PBEsol, and then, with r²SCAN+rVV10, the best at each charge that the defect held. A relaxation stops, often at its first step in the second functional, once it is predicted to gain under 4 meV more in the first or 8 meV in the second, and that gain is counted. One that runs out of steps may have up to 50 meV left. The size correction (after Kumagai and Oba) uses a static permittivity of 7 to 35 by axis, from our DFT code's perturbation theory with r²SCAN. That functional gives this crystal next to no gap, so the permittivity is a rough one, from a coarse k-mesh that avoids the points of high symmetry. Of three sites it is on the one that is lowest at a charge of −1, by 0.03 and 0.04 eV in PBEsol. Its other charges were started only there, and on another site its levels may differ.", "Aligned by the mean electrostatic potential, HSE06's valence-band top lies 0.13 eV below r²SCAN+rVV10's, and its conduction-band bottom 0.17 eV above r²SCAN+rVV10's, whose gap is 0.01 eV with the supercell's settings. Since its bands meet or nearly do, r²SCAN+rVV10's edges needn't be the same states as HSE06's, so whatever rests on them is rough. Spin–orbit coupling is left out, and may narrow that gap by up to a few tenths of an eV. Unless it is said below, a deep level stays put while those edges move, so its depth changes by that edge's shift.", "The level (0/−1) isn't settled: at a charge of 0, the search for a trapped hole found only one that has at most a quarter of its orbital on any one atom, and whose depth this method can't give. It isn't known whether the defect can turn positive.", "At a charge of −1, it has 1 Te at 2.05 Å and 2 Sn at 2.17 Å, where Se had 2 Sn at 2.72 Å and 1 Te at 2.80 Å, and lies 0.8 Å off the site.", "At a charge of +3 it or the atoms near it can rearrange, but the best such structure that was found misses being stable by 0.17 eV where it comes nearest: it has 1 Se at 1.79 Å and 2 Sn at 2.19 to 2.31 Å, where Se had 2 Sn at 2.72 Å and 1 Te at 2.80 Å (of which 1 Te is now 3.18 Å away), and lies 1.0 Å off the site, and one Se atom has moved 2.1 Å towards the defect's site, and two Se have formed a bond of 2.69 Å.", "These energies put the crystal 14 meV per atom above its competing phases of other formulas, which is within the functional's error, so it is taken as level with them, which narrows the chemical potentials' range or fixes them.", "These further numbers aren't settled. A state at a charge of 0 isn't counted, since a carrier might trap itself more deeply. If it is counted, then by r²SCAN+rVV10's own states, at +3, +2, +1, 0 and −1, (0/−1) lies 0.09 eV above the valence-band top. At a charge of 0 the search for a trapped hole found one that is bound by 0.15 eV, but only 18% of it lies on its leading atom.", "These numbers aren't settled, and are only for information. With the Fermi level at the valence-band top, the formation energy came out at 3.62 eV or less at a charge of 0. A bound isn't a run's energy, but that of the next charge with a weakly bound carrier added.", "With the Fermi level at the valence-band top, the formation energy is 3.89 eV at a charge of +2 and 3.81 eV at +1. By these runs those charges are never stable, and in a larger cell the defect may not keep them.", "The remaining notes are on the crystal's structure and ground state.", "The crystal's relaxation began in space group C2/m with 12 atoms in the primitive cell, and ended within 0.03 Å of the higher symmetry of space group R-3m.", "The ground state's bands, in r²SCAN+rVV10, touch or overlap only slightly, and that functional can close a real gap."]}, "run_times": {"this_property": ["Our DFT code, r²SCAN single point, 2 runs (12 atoms): 13 s (3×3×3 k-mesh) and 33 s (5×5×5 k-mesh) on 4 vCPUs (Intel Xeon).", "Our DFT code, r²SCAN single point (12 atoms, 300 k-points): 24 s on 16 vCPUs (Intel Xeon).", "Our DFT code, r²SCAN single point with band energies, 3 runs (12 atoms, 5×5×5 k-mesh): from 11 s (bands at 30 k-points) to 26 s (bands at 240 k-points) on 16 vCPUs (Intel Xeon), summing to 50 s.", "Our DFT code, r²SCAN single point with band energies (12 atoms, 4×4×4 k-mesh, bands at 4 k-points): 20 s on 4 vCPUs (Intel Xeon).", "Our DFT code, HSE06 single point with band energies (12 atoms, 48 k-points, bands at 2 k-points): 3.5 min on 16 vCPUs (Intel Xeon).", "Our DFT code, r²SCAN DFPT permittivity and Born charges with their ground state (12 atoms, 3×3×3 k-mesh): 4.4 min on 16 vCPUs (Intel Xeon).", "Our DFT code, r²SCAN DFPT Γ-point phonons with their ground state (12 atoms, 3×3×3 k-mesh): 14 min on 16 vCPUs (Intel Xeon).", "pydefect, finite-size charge corrections, 23 runs: 2 to 6 s each on 4 vCPUs, summing to 66 s.", "Its runs, timed or not, include those on the perfect crystal, and any on an element, but not those behind its hull of competing phases."]}}